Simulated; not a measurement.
{"formula": "URhGe", "space_group": "Pnma", "property": "magnetic ground state among collinear orders", "method": {"name": "r²SCAN", "program": "dft", "known_error": "On compounds of Ce, Yb and the actinides in our tests, it told rightly whether a magnet has a net moment or is an antiferromagnet in 29 of 41, and gave moments to 30 of 43 that have no magnetic order."}, "notes": ["The moments are spins alone, and a site's is that within a sphere whose radius is about 0.4 of its atom's shortest bond.", "The values with spin–orbit coupling rest on a further run, with no atom moved and the spins started along c. All the others leave it out.", "A partly filled 5f shell has several states in r²SCAN, and a calculation can end in one that is up to 0.1 eV per atom above the lowest, with another gap and another ranking of the magnetic orders. In our tests, r²SCAN's volumes for metals with moments on uranium ran from 4% too small to 7% too large.", "The moments on uranium are the spins alone, without the orbital moment, which opposes the spin and is usually as large or larger. The real moments on uranium, and their order, may be quite different, and in many such metals they vanish.", "The fillings of the 5f orbitals in these states weren't compared, so some of the difference between them may not be a coupling of the spins.", "DFT can miss strong correlation in the 5f bands of uranium, so the real states at the Fermi level may be quite different.", "r²SCAN can give a metal moments that are too large, or that the real one lacks, and can choose the wrong order."], "caution": "Some of these results are doubtful; see the notes after them.", "structure": {"cell": {"a": 6.931, "b": 4.469, "c": 7.373}, "sites": [["U", "4c", 0.0136, 0.25, 0.2085], ["Rh", "4c", 0.2857, 0.25, 0.9229], ["Ge", "4c", 0.1905, 0.25, 0.5879]], "relaxed_in": "r²SCAN", "starting_structure": "a calculated one from the Materials Project"}, "values": {"magnetic_order": "antiferromagnetic", "kind_of_order_is_decided_in_this_method": true, "net_moment_μB_per_formula_unit": 0.0, "site_moments_μB": {"U": [2.09, -2.09, 2.06, -2.06], "Rh": [0.16, -0.16, 0.08, -0.08]}, "with_spin_orbit": {"sizes_of_spin_moments_μB": {"U": 1.88, "Rh": 0.12}}, "without_it_on_the_same_k_points": {"sizes_of_spin_moments_μB": {"U": 2.07, "Rh": 0.12}}, "list_of_orders": [{"order": "the ground state's order (spins opposed in half of the U–U pairs at 3.50 Å, half at 3.82 Å, none at 4.47 Å, half at 7.39 Å and none at 7.41 Å)", "energy_meV_per_magnetic_atom": -35}, {"order": "spins opposed in half of the U–U pairs at 3.50 Å, half at 3.82 Å, all at 4.47 Å, half at 7.39 Å and none at 7.41 Å", "energy_meV_per_magnetic_atom": -28}, {"order": "spins opposed in none of the U–U pairs at 3.50 Å, half at 3.82 Å, all at 4.47 Å, half at 7.39 Å and all at 7.41 Å", "energy_meV_per_magnetic_atom": -27}, {"order": "spins opposed in none of the U–U pairs at 3.50 Å, half at 3.82 Å, all at 4.47 Å, half at 7.39 Å and none at 7.41 Å", "energy_meV_per_magnetic_atom": -24}, {"order": "spins opposed in all of the U–U pairs at 3.50 Å, half at 3.82 Å, all at 4.47 Å, half at 7.39 Å and none at 7.41 Å", "energy_meV_per_magnetic_atom": -20}, {"order": "parallel spins", "energy_meV_per_magnetic_atom": 0}]}, "measured": ["The measured magnetic order of its U atoms is ferromagnetic, by neutron diffraction, on a single crystal, at low temperature (quoted by Sakarya et al., arXiv:cond-mat/0212038, 2002).", "The measured net moment is 0.42 μB per formula unit, along c, at a low temperature, by magnetisation, on a single crystal (Aoki et al., arXiv:1407.5799, 2014). In U the orbital moment opposes the spin and is often the larger, so the measured moment can't be compared with a calculated spin, and any nearness of the two is chance. In this crystal's measurements the axes have been renamed where needed, so that they should be the calculated cell's. The papers may name them otherwise.", "The measured ordered moment of its U atoms is about 0.4 μB, along c (quoted by Sakarya et al., arXiv:cond-mat/0609557, 2006). In U the orbital moment opposes the spin and is often the larger, so the measured moment can't be compared with a calculated spin, and any nearness of the two is chance. In this crystal's measurements the axes have been renamed where needed, so that they should be the calculated cell's. The papers may name them otherwise.", "A real order can be non-collinear, or repeat over a longer distance than any of the few arrangements that are calculated.", "A measured moment includes the orbital part, which a calculation without spin–orbit coupling leaves out.", "An ordered moment that is measured by neutrons includes the orbital part, and in an antiferromagnet is lowered by zero-point fluctuations of the spins, while a calculated one is the spin within a sphere.", "Measured: saturation moment per atom 0.1357 μB (single crystal, 2 K, SQUID magnetometry).", "Measured: saturation moment per atom 0.13 μB."], "ground_state": {"method": "r²SCAN", "program": "dft", "energy_above_hull_meV_per_atom": 0}, "notes_on_the_results": {"notes": ["By their coarse meshes of k-points, the list's energies can be several meV off.", "Spins are opposed in half of the U–U pairs at 3.52 Å and in half at 3.81 Å.", "This is the lowest state found from 15 collinear starts. The list's distances and energies, per U, are from rougher runs with fewer k-points, on the structure relaxed from parallel spins. With the two compared states relaxed and with the full k-points, this state lies 39 meV per U below parallel spins. The list leaves out further states, from −24 up.", "In its magnetic order, a distortion strains the crystal by up to 0.4% and shifts atoms by up to 0.02 Å, which is averaged out in the structure that is given."]}}